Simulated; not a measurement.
{"formula": "Ca4Au3Sn", "space_group": "R-3m", "property": "Bader charges", "method": {"name": "r²SCAN, with Bader's analysis of the density", "program": "our DFT code", "known_error": "In our tests on over 100 crystals, our DFT code's and VASP's mean charges of an element differed by 0.01 e in the median, and by about 0.3 e at most, in perchlorates, where our DFT code's match a calculation with all the electrons."}, "notes": ["A Bader charge is not an oxidation state: in a salt it's usually smaller, and in an alloy it also counts how the atoms share the space.", "Our own script averages the atoms' charges, and gives any maximum of the density on a bond between two like atoms of a non-metal or metalloid to those atoms.", "Electrons between the atoms, as in an electride, count as an atom's unless the density has a maximum there.", "The values leave out spin–orbit coupling."], "values": {"mean_charges_e": {"Ca": 1.38, "Au": -1.36, "Sn": -1.44}, "mean_basin_volumes_Å3": {"Ca": 14.1, "Au": 34.0, "Sn": 38.8}}, "structure": {"cell": {"a": 5.164, "c": 25.6}, "sites": [["Ca", "6c", 0, 0, 0.1212], ["Ca", "6c", 0, 0, 0.3722], ["Au", "3a", 0, 0, 0], ["Au", "6c", 0, 0, 0.25], ["Sn", "3b", 0, 0, 0.5]], "relaxed_in": "r²SCAN", "starting_structure": "a calculated one from the Alexandria database"}, "ground_state": {"method": "r²SCAN", "program": "our DFT code", "energy_above_hull_meV_per_atom": 22, "magnetic_order": "none"}, "run_times": {"this_property": ["Our DFT code, r²SCAN single point with Bader charges (8 atoms, 500 k-points): 24 s on 4 vCPUs (AMD EPYC)."]}}